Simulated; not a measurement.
{"formula": "SbPO4", "space_group": "Cmcm", "property": "lattice thermal conductivity", "of": {"temperature_K": 300}, "method": {"name": "harmonic phonons by finite displacements in r²SCAN", "program": "Our DFT code for the forces and phonopy 4.13 for the interpolation, with our own scripts for the force constants and sums", "known_error": "In our tests of r²SCAN, 11 of 136 crystals with a measured structure had an imaginary mode, and in 7 crystals whose lowest mode was at 20i to 73i cm⁻¹, VASP's lay within 9 cm⁻¹ of it."}, "notes": ["Wavevectors q are in the reciprocal axes of the conventional cell.", "The values leave out spin–orbit coupling.", "The remaining notes are on the crystal's structure and ground state.", "The gap in r²SCAN is typically 20 to 30% too narrow, by our tests."], "values": {"conductivity_W_per_m_K": null}, "structure": {"cell": {"a": 6.841, "b": 6.597, "c": 7.376}, "sites": [["Sb", "4c", 0, 0.1032, 0.25], ["P", "4c", 0, 0.674, 0.25], ["O", "8f", 0, 0.1675, 0.5904], ["O", "8g", 0.1803, 0.5397, 0.25]], "relaxed_in": "r²SCAN", "starting_structure": "a calculated one from the Alexandria database"}, "ground_state": {"method": "r²SCAN", "program": "our DFT code", "energy_above_hull_meV_per_atom": 56, "magnetic_order": "none"}, "notes_on_the_results": {"notes": ["No conductivity was calculated, since the Boltzmann equation needs every phonon to be real.", "There are imaginary modes at 5 of the 10 wavevectors that were calculated. The lowest calculated mode is 70i cm⁻¹ at q = (1/2, 1/2, 0). It has 61% of its kinetic energy on O, 22% on P and 17% on Sb, and moves the atoms mostly along c. O moves furthest. So the crystal would distort at 0 K, unless zero-point motion prevents it. Heat can make such a structure stable, which harmonic phonons can't show.", "The remaining notes are on the crystal's structure and ground state.", "The crystal lies 56 meV per atom above another structure of this formula, one from the Materials Project in space group P2_1/m, whose strongest bonds, judged by their lengths, form layers."]}, "run_times": {"this_property": ["Our DFT code, r²SCAN single point, 51 runs: from 12 s (12 atoms, 64 k-points) to 37 s (24 atoms, 32 k-points) on 4 vCPUs (Intel Xeon), summing to 25 min.", "Our DFT code, r²SCAN single point, 23 runs (48 atoms, 16 k-points): 8 to 35 s each on 16 vCPUs, summing to 6.4 min.", "Our DFT code, r²SCAN DFPT permittivity and Born charges with their ground state (12 atoms, 75 k-points, further k-points of its own for the field's response): 18 s on 16 vCPUs (Intel Xeon).", "phonopy, phonon spectrum and thermal properties from given force constants (12 atoms): 3 s on 4 vCPUs (AMD EPYC).", "phonopy, phonon density of states from given force constants (12 atoms): 2 s on 4 vCPUs (AMD EPYC).", "Together these used 3.4 vCPU-hours."]}}